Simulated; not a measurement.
{"formula": "Ca2YIn", "space_group": "P4mm", "property": "relaxed structure and formation energy", "method": {"name": "r²SCAN", "program": "dft", "known_error": "On alloys and other crystals with few anions or none in our tests, it missed measured formation enthalpies by 0.05 eV per atom and volumes by 1.5% on average. Its competing phases and elements may have used any of our builds. Put on one zero, their energies agreed within 0.13 meV per atom in nine of ten, but about one magnetic run in fifty ended in another state."}, "notes": ["A learned potential took the relaxation's first steps, and DFT finished it. No distortion of lower symmetry was looked for, except any that an order of spins or orbitals brings, so the crystal may be unstable against one.", "The hull is built from a list of measured and predicted phases of these elements, in the same method. Most of those were relaxed by a learned potential and then loosely by DFT, which in a few left the potential's cell as it was.", "In our tests the cohesive energies of 22 transition metals missed by 0.4 eV per atom on average, and a compound carries its elements' errors in proportion.", "The states at the Fermi level are averaged over about 0.1 eV.", "A label such as Ca1 counts that element's sites, in the structure's order.", "The formation energy is relative to fcc Ca, hcp Y (ferromagnetic in r²SCAN, unlike the real metal; the moments lower that metal by about 40 meV per Y atom) and tetragonal In.", "Our list of phases has no other structure of this formula, so none was compared."], "caution": "Some of these results are doubtful; see the notes after them.", "values": {"formation_energy_eV_per_atom": -0.281, "energy_above_hull_meV_per_atom": 105, "cohesive_energy_eV_per_atom": 2.95, "band_gap_eV": 0.0, "states_at_fermi_level_per_eV_per_atom": 0.74, "unenhanced_sommerfeld_coefficient_mJ_per_K2_per_mol_of_atoms": 1.75, "density_g_per_cm3": 3.47, "volume_Å3_per_atom": 33.93, "magnetic_order": "ferromagnetic", "kind_of_order_is_decided_in_this_method": false, "net_moment_μB_per_formula_unit": 0.18, "dimensions_of_bonding": 3, "is_polar": true, "nearest_neighbours_Å": {"Y–In": 3.23, "Ca–In": 3.33, "Ca–Ca": 3.73}, "neighbours": {"Ca1": "4 In at 3.33 Å, 8 Ca (4 at 3.73 and 4 at 4.04 Å) and 1 Y at 3.90 Å", "Ca2": "8 Ca (4 at 3.73 and 4 at 4.04 Å) and 4 Y at 3.83 Å", "Y": "4 In at 3.23 Å, 4 Y at 3.73 Å and 5 Ca (4 at 3.83 and 1 at 3.90 Å)", "In": "4 Y at 3.23 Å, 4 Ca at 3.33 Å and 4 In at 3.73 Å [distorted cuboctahedron]"}, "lowest_mixture_of_other_formulas": [{"formula": "Ca8In3", "space_group": "P-1", "share_of_atoms": 0.55, "formation_energy_eV_per_atom": -0.423, "structure_is_from": "the Materials Project"}, {"formula": "CaYIn", "space_group": "P6_3/mmc", "share_of_atoms": 0.3, "formation_energy_eV_per_atom": -0.513, "structure_is_from": "OQMD"}, {"formula": "Y", "share_of_atoms": 0.15}], "energy_above_that_mixture_meV_per_atom": 105}, "structure": {"cell": {"a": 3.734, "c": 9.735}, "sites": [["Ca", "1a", 0, 0, 0], ["Ca", "1b", 0.5, 0.5, 0.3143], ["Y", "1a", 0, 0, 0.5996], ["In", "1b", 0.5, 0.5, 0.7916]], "relaxed_in": "r²SCAN", "before_relaxation": {"source": "a calculated one from the Alexandria database", "space_group": "P4mm", "cell": {"a": 3.717, "c": 9.748}, "sites": [["Ca", "1a", 0, 0, 0], ["Ca", "1b", 0.5, 0.5, 0.311], ["Y", "1a", 0, 0, 0.5943], ["In", "1b", 0.5, 0.5, 0.7897]]}}, "notes_on_the_results": {"notes": ["The magnetic order is undecided, since an order that lay near or below parallel spins in rougher runs has no final run on this structure. DFT often gives a metal weak moments that the real one lacks, so this one's may not be real."]}, "run_times": {"relaxation_and_ground_state": ["The learned potential PET-MAD, first guess at the structure, which DFT may not use (4 atoms): 9 s on 4 vCPUs (AMD EPYC).", "r²SCAN single point, 12 runs: from 7 s (4 atoms, 256 k-points, light settings) to 45 s (8 atoms, 128 k-points, spin-polarised, light settings) on 4 vCPUs (AMD EPYC), summing to 3.5 min.", "r²SCAN single point, 3 runs (spin-polarised): from 21 s (16 atoms, 81 k-points, light settings) to 77 s (4 atoms, 1,560 k-points) on 16 vCPUs, summing to 2.0 min.", "r²SCAN relaxation (4 atoms, 294 k-points, spin-polarised, 5 steps): 55 s on 4 vCPUs (AMD EPYC).", "r²SCAN relaxation, 6 runs: from 17 s (4 atoms, 1,568 k-points, 5 steps) to 3.5 min (8 atoms, 800 k-points, spin-polarised, 7 steps) on 16 vCPUs, summing to 7.7 min.", "r²SCAN single point with band energies (4 atoms, 1,560 k-points, bands at 303 k-points, spin-polarised): 63 s on 16 vCPUs (AMD EPYC).", "Together these used 3.2 vCPU-hours."]}}